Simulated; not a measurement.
{"formula": "Ni7Sn2SiP2", "space_group": "I4/mmm", "property": "plasma frequency and Fermi velocity", "method": {"name": "r²SCAN", "program": "The DFT code and BoltzTraP2 26.3.1", "known_error": "In our tests on 28 metals, its plasma frequencies missed the measured ones by 13% in the median and were mostly too high, most of all in the magnets Fe and FeSn, at 1.7 and 2.6 times the measured."}, "notes": ["BoltzTraP2 interpolated the bands from 5928 irreducible k-points. The sums over the Fermi surface are at 300 K, without spin–orbit coupling. The plasma frequency is Drude's, unscreened. All electrons are taken to have one mean free path λ, which isn't calculated. Correlations that make electrons heavier are left out."], "structure": {"cell": {"a": 3.511, "c": 27.652}, "sites": [["Ni", "2a", 0, 0, 0], ["Ni", "4e", 0, 0, 0.1883], ["Ni", "8g", 0, 0.5, 0.0625], ["Sn", "4e", 0, 0, 0.2891], ["Si", "2b", 0, 0, 0.5], ["P", "4e", 0, 0, 0.1102]], "relaxed_in": "r²SCAN", "starting_structure": "a calculated one from the Alexandria database"}, "values": {"plasma_frequency_eV": 4.1, "rms_fermi_velocity_1e5_m_per_s": 5.44, "resistivity_times_mean_free_path_1e-16_ohm_m2": 17.1, "lowest_plasma_frequency_eV": 1.78, "highest_plasma_frequency_eV": 4.87, "resistivity_times_mean_free_path_along_best_axis_1e-16_ohm_m2": 12.3, "resistivity_times_mean_free_path_along_worst_axis_1e-16_ohm_m2": 76.4}, "ground_state": {"method": "r²SCAN", "program": "dft", "energy_above_hull_meV_per_atom": 93, "magnetic_order": "none"}, "notes_on_the_results": {"notes": ["The plasma frequency is 4.87 eV in the ab plane and 1.78 along c, with a root mean square of 4.10. On their own k-mesh, these sums have 0.31 states per eV and atom at the Fermi level.", "The resistivity times λ is 12.3 × 10⁻¹⁶ Ω m² in the ab plane and 76.4 along c, with a harmonic mean of 17.1."]}, "run_times": {"this_property": ["r²SCAN single point with band energies (12 atoms, 256 k-points, bands at 63 k-points): 13 s on 4 vCPUs (AMD EPYC).", "r²SCAN single point with band energies, 18 runs (12 atoms, 256 k-points): from 15 s (bands at 132 k-points) to 45 s (bands at 847 k-points) on 16 vCPUs, summing to 8.3 min.", "BoltzTraP2, band interpolation and Boltzmann transport, 5 runs (12 atoms, 11 bands): from 4 s (63 irreducible k-points) to 34 s (2,112 irreducible k-points) on 4 vCPUs, summing to 62 s.", "BoltzTraP2, band interpolation and Boltzmann transport (12 atoms, 11 bands, 5,928 irreducible k-points): 3.6 min on 32 vCPUs (AMD EPYC).", "Together these used 4.2 vCPU-hours."]}}